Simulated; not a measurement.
{"formula": "Na6Ge2S7", "space_group": "C2/c", "property": "Seebeck coefficient against doping and temperature", "of": {"carriers": "holes"}, "method": {"name": "Boltzmann equation at a constant relaxation time, on HSE06's bands with spin–orbit coupling, as our own script fitted them to its levels and r²SCAN's", "program": "The DFT code and BoltzTraP2 26.3.1", "known_error": "In our only tests with gaps over 1 eV in r²SCAN, on three oxides and TiCoSb, whose gaps reach 2.2 eV, it fell short of all 14 measured coefficients, typically by a third. Our checks add no k-points between the lines that a note describes, so a value can occasionally be off by several times what they show, above all where many bands cross near an edge, as in a supercell."}, "notes": ["Each mass is that of one parabolic band with as many holes and the same conductivity or Seebeck coefficient.", "The values without an axis are for grains of all orientations side by side. In so low a symmetry the axes are the conductivity's principal ones, which are found anew at each doping and temperature.", "While one sign of carrier conducts, the coefficient depends on how the relaxation time changes with energy, and not on its length. The second set of values has scattering in proportion to the density of states, which in doped crystals missed measurements by more, nearly always falling short, and sometimes had the wrong sign.", "The highest power factor is sought among the dopings of 10¹⁷ to 10²¹ per cm³ that give the coefficient the carriers' own sign, and leave the Fermi level within 0.5 eV of the gap.", "Doping only moves the Fermi level in the static crystal's bands, which is crude at 10²¹ per cm³. Phonon drag and polarons are left out, and whether the crystal can be so doped or so heated isn't calculated.", "The remaining notes are on the crystal's structure and ground state.", "The gap in r²SCAN is typically 20 to 30% too narrow, by our tests."], "caution": "Some of these results are doubtful; see the notes after them.", "values": {"net_doping_per_cm3": [1e+18, 1e+19, 1e+20, 1e+21], "seebeck_coefficient_microvolt_per_K": {"300 K": [720, 522, 325, 134], "600 K": [791, 592, 394, 199], "900 K": [828, 629, 431, 234]}, "seebeck_coefficient_with_scattering_by_density_of_states_microvolt_per_K": {"300 K": [673, 475, 279, 104], "600 K": [767, 569, 371, 182], "900 K": [813, 615, 417, 222]}, "seebeck_coefficient_by_axis_microvolt_per_K": {"best conducting": {"300 K": [705, 507, 309, 116], "600 K": [775, 577, null, null], "900 K": [null, null, null, null]}, "second": {"300 K": [729, 530, 333, 141], "600 K": [null, null, null, null], "900 K": [null, null, null, null]}, "third": {"300 K": [768, 569, 372, 180], "600 K": [821, 623, 424, 225], "900 K": [850, 651, 453, 254]}}, "conductivity_over_relaxation_time_1e18_per_ohm_m_s": {"300 K": [0.0054, 0.054, 0.53, 4.2], "600 K": [0.0033, 0.033, 0.33, null], "900 K": [null, null, null, null]}, "conductivity_over_relaxation_time_by_axis_1e18_per_ohm_m_s": {"best conducting": {"300 K": [0.0096, 0.096, 0.93, 6.9], "600 K": [0.0052, 0.051, null, null], "900 K": [null, null, null, null]}, "second": {"300 K": [0.0043, 0.043, 0.42, 3.5], "600 K": [null, null, null, null], "900 K": [null, null, null, null]}, "third": {"300 K": [0.0024, 0.024, 0.23, 2.2], "600 K": [0.002, 0.02, 0.2, 1.9], "900 K": [0.0017, 0.017, 0.17, 1.6]}}, "fermi_level_below_the_valence_band_top_eV": {"300 K": [-0.16, -0.1, -0.04, 0.03], "600 K": [-0.39, -0.27, -0.15, -0.02], "900 K": [-0.62, -0.44, -0.26, -0.07]}, "conductivity_mass_in_electron_masses": {"300 K": [5.2, 5.2, 5.3, 6.7], "600 K": [8.5, 8.6, 8.6, null], "900 K": [null, null, null, null]}, "seebeck_mass_in_electron_masses": {"300 K": [5.8, 5.8, 5.8, 5.2], "600 K": [5.0, 5.0, 5.0, 4.8], "900 K": [4.4, 4.4, 4.4, 4.3]}, "highest_power_factor_over_relaxation_time_1e10_W_per_m_K2_s": {"300 K": 8.5, "600 K": null, "900 K": null}, "doping_at_that_power_factor_per_cm3": {"300 K": 5e+20, "600 K": null, "900 K": null}, "seebeck_coefficient_at_that_power_factor_microvolt_per_K": {"300 K": 190, "600 K": null, "900 K": null}, "gap_of_these_bands_eV": 3.67}, "structure": {"cell": {"a": 9.084, "b": 10.458, "c": 15.064, "beta": 105}, "sites": [["Na", "4a", 0, 0, 0], ["Na", "4e", 0, 0.078, 0.25], ["Na", "8f", 0.1156, 0.3541, 0.5743], ["Na", "8f", 0.2287, 0.222, 0.8616], ["Ge", "8f", 0.1569, 0.4183, 0.3612], ["S", "4e", 0, 0.5379, 0.25], ["S", "8f", 0.0519, 0.2423, 0.3947], ["S", "8f", 0.1318, 0.1248, 0.679], ["S", "8f", 0.1969, 0.4372, 0.9727]], "relaxed_in": "r²SCAN", "starting_structure": "a measured one from the Crystallography Open Database"}, "ground_state": {"method": "r²SCAN", "program": "dft", "energy_above_hull_meV_per_atom": 0, "magnetic_order": "none"}, "notes_on_the_results": {"notes": ["The holes are so heavy that they may hop rather than move in bands, which the calculation assumes.", "The bands are r²SCAN's, corrected by a fit to HSE06's own levels at 33 k-points. Near the edges the fit misses a point that is left out of it by about 3 meV, on average.", "The bands have a gap of 3.67 eV, against a gap of 3.06 eV in r²SCAN with spin–orbit coupling.", "The sums count the calculated bands' states within 1.2 eV of the band edges, with BoltzTraP2's limit on the Fermi function's argument (fd._FD_XMAX) set to 60. For the second set, our script finds the mean squared velocity at each energy in bins of 0.005 meV, on up to eight randomly shifted k-meshes.", "BoltzTraP2 interpolated the bands from 518 k-points that symmetry leaves distinct, and misses further points near the edges by about 2 meV. The crystal's lattice planes lie up to 14.6 Å apart, so each k-point near a band edge was put on a line of 16 across the zone, at right angles to those planes. As a check, the sums were repeated with lines of half as many, and with a Fourier series that is smoother from one line to the next, each time with other random shifts. That changes the given tables of Seebeck coefficients and conductivities by 5% or less, with a coefficient's size taken as at least 86 μV/K and at most 500. Any that it changes by over 5%, or doesn't give, is null, as is an axis's coefficient wherever its conductivity is. So is any mass or power factor that rests on one, or itself changes by over 10%, or whose best doping isn't settled."]}, "run_times": {"this_property": ["r²SCAN+SOC single point with band energies, 5 runs (30 atoms, 18 k-points): from 13 s (bands at 5 k-points) to 31 s (bands at 37 k-points) on 16 vCPUs, summing to 1.8 min.", "Gaussian-process model of a hybrid's correction to the bands, 3 runs: 1 to 2 s each on 4 vCPUs (AMD EPYC), summing to 5 s.", "HSE06+SOC single point with band energies, 5 runs (30 atoms, 9 k-points, light settings): from 66 s (bands at 5 k-points) to 82 s (bands at 6 k-points) on 32 vCPUs (AMD EPYC), summing to 6.2 min.", "r²SCAN+SOC single point with band energies, 8 runs (30 atoms, 18 k-points): from 69 s to 4.9 min (both of those: bands at 61 k-points) on 16 vCPUs (Intel Xeon), summing to 24 min.", "BoltzTraP2, band interpolation and Boltzmann transport, 3 runs (30 atoms, 25 bands): from 18 s (262 irreducible k-points) to 26 s (518 irreducible k-points) on 4 vCPUs (AMD EPYC), summing to 64 s.", "Together these used 10 vCPU-hours."]}}